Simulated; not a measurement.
{"material": "amorphous Hf₅₄Si₂₄Al₁₁Ti₁₁ oxide", "nominal_atomic_percent": {"Al": 3.74, "Hf": 18.34, "O": 66.04, "Si": 8.15, "Ti": 3.74}, "how_its_cells_were_made": "The learned potential PET-MAD-S 1.6 cooled 6 melts of about 100 atoms (starting temperature 4000 to 4500 K) at 87 to 99 K/ps, with its pressure corrected to DFT's, to 45% of their starting temperature, and then to 300 K in a few ps. VASP, in r²SCAN+rVV10 without spin, then relaxed each glass's atoms and volume at 0 K. Springs kept the hot anions from pairing. So fast a quench leaves more disorder than a real glass has, and the composition may really crystallise or unmix.", "cell": "Number 4 of 6. One cell's values scatter about the glass's.", "atoms_in_the_cell": {"Al": 4, "Hf": 18, "O": 66, "Si": 8, "Ti": 4}, "structure": {"method": "A learned potential's quench, last relaxed in r²SCAN+rVV10 by our DFT code.", "cubic_cell_side_angstrom": 10.741, "positions_angstrom": {"Al": [[3.54, 4.43, 3.66], [5.36, 2.94, 5.99], [6.4, 1.47, 10.68], [2.99, 2.65, 7.56]], "Hf": [[1.32, 3.12, 1.9], [8.09, 7.45, 3.22], [1.18, 5.98, 3.04], [4.67, 7.71, 3.06], [8.1, 3.99, 8.28], [3.87, 0.01, 5.45], [6.28, 0.11, 3.51], [10.21, 1.61, 10.4], [0.95, 2.38, 5.3], [10.64, 4.82, 10.29], [7.7, 0.39, 8.35], [3.31, 8.09, 0.08], [8.27, 10.06, 1.08], [2.69, 10.63, 2.74], [8.26, 2.14, 5.31], [3.26, 0.68, 10.37], [10.13, 0.28, 3.49], [6.72, 4.67, 3.91]], "O": [[6.03, 7.54, 6.88], [0.69, 5.29, 8.53], [7.94, 8.28, 5.02], [10.22, 9.46, 0.13], [4.47, 4.44, 10.44], [8.08, 7.99, 1.0], [0.95, 9.4, 7.94], [9.72, 0.78, 1.52], [9.88, 0.47, 8.51], [8.53, 5.75, 4.66], [1.76, 7.67, 1.62], [2.25, 1.34, 1.37], [4.41, 0.78, 3.49], [6.77, 7.75, 9.47], [3.6, 9.8, 1.15], [6.42, 8.95, 2.79], [2.38, 6.69, 7.04], [3.23, 6.16, 3.52], [3.31, 9.63, 9.41], [0.38, 2.01, 3.31], [5.95, 0.43, 9.32], [6.15, 5.42, 8.55], [8.2, 3.24, 3.46], [6.54, 3.12, 9.57], [7.0, 3.84, 5.88], [1.74, 7.61, 9.58], [3.88, 1.86, 6.24], [1.43, 1.4, 7.22], [6.16, 6.57, 3.77], [8.17, 0.62, 3.9], [9.6, 3.49, 1.09], [2.06, 0.64, 4.67], [4.26, 7.32, 8.91], [5.71, 9.66, 5.25], [10.3, 7.19, 3.0], [8.1, 5.49, 2.25], [0.34, 5.8, 5.81], [1.95, 3.9, 6.74], [3.48, 9.11, 3.89], [4.6, 7.18, 1.21], [0.94, 3.03, 10.65], [1.22, 0.57, 9.74], [7.91, 2.07, 7.38], [6.25, 1.54, 5.2], [9.86, 3.55, 5.69], [5.83, 4.04, 2.12], [9.15, 9.31, 2.73], [1.21, 5.13, 1.25], [6.71, 0.54, 1.51], [4.65, 3.65, 7.65], [7.53, 9.69, 7.12], [10.32, 6.95, 0.07], [0.84, 9.8, 2.71], [10.09, 1.06, 5.42], [8.18, 0.9, 10.31], [3.39, 9.41, 6.76], [4.85, 4.03, 4.66], [1.92, 3.9, 4.01], [3.3, 2.13, 9.15], [4.83, 2.02, 0.61], [3.35, 3.71, 2.01], [10.47, 4.57, 3.19], [8.89, 5.41, 7.23], [9.25, 7.9, 8.72], [9.65, 3.17, 9.17], [8.56, 5.27, 9.92]], "Si": [[1.37, 5.43, 7.07], [9.54, 5.19, 5.78], [6.82, 8.73, 6.06], [4.69, 3.58, 1.1], [9.09, 4.21, 2.45], [5.78, 7.05, 8.42], [5.29, 4.09, 9.09], [0.73, 0.27, 8.18]], "Ti": [[0.03, 8.37, 9.46], [0.08, 8.37, 1.68], [8.36, 7.06, 10.15], [2.75, 8.29, 7.95]]}}, "density": {"method": "The volume that VASP's r²SCAN+rVV10 gave after the learned potential's quench.", "known_error": "It was 4% from the measured density (root mean square) in 45 oxide glasses and dense films.", "g_per_cm3": 6.42}, "thermal_conductivity": {"method": "Calculated by the harmonic theory of Allen and Feldman, in r²SCAN+rVV10 without spin, by our plane-wave PAW DFT code. That relaxed the cell's atoms again at its volume, to 0.003 eV/Å, and found its force constants by perturbation theory, at 500 eV and Γ. They were interpolated to 4×4×4 wavevectors, with the long-ranged forces of the Born charges. A mode's diffusivity sums its couplings to the others by the heat flux, and we gave that sum's delta function a Gaussian's standard deviation of 1.3 meV, which is four spacings of the lower half of the modes. The modes have Bose–Einstein statistics, and the structure is frozen at every temperature. Anharmonicity, the long free paths of sound waves, any electrons' heat and a film's interfaces are left out.", "known_error": "It usually reads low, and it failed its check on films. For about 55 bulk oxide glasses at room temperature, it gave a median 0.8 of the measured value, and 0.65 to 1.1 for eight in ten. About a quarter of those were measured as diffusivities, which we multiplied by our own heat capacities. For 19 oxide and nitride films the median was 0.8 too, but that range was 0.5 to 1.6, and it predicted the changes between one laboratory's films no better than assuming none. In–Zn and In–Ga–Zn oxides read 0.45 to 0.75, and no oxide of Hf or Zr could be checked. Other temperatures are nearly unchecked, and the cold values can be much lower still, as Si₃N₄'s was at 100 K.", "at_300_k_w_per_m_k": 0.728, "along_x_y_and_z_at_300_k_w_per_m_k": [0.753, 0.718, 0.712], "by_temperature_w_per_m_k": {"100 K": 0.327, "150 K": 0.469, "200 K": 0.58, "250 K": 0.665, "300 K": 0.728, "400 K": 0.812, "500 K": 0.861, "600 K": 0.892}}, "dielectric_response": {"method": "Perturbation theory in r²SCAN+rVV10 by our DFT code, on a shifted 2×2×2 mesh, with the ions' part from the harmonic modes at Γ. One soft mode can dominate that part in a cell.", "known_error": "These weren't themselves checked against measurements. In 356 oxide cells both constants were a median 2% above those of a method in VASP, whose static constant erred by about 25% against measured oxides. That one was 1.6 to 1.8 times too high for five of nine films with much La or Zr, and only 0.4 to 0.6 of the four highest measured constants, those of Nb₂O₅, SrTa₂O₆, LaLuO₃ and a bismuth borate.", "electronic_dielectric_constant": 3.71, "static_dielectric_constant": 14.0, "mean_born_charges_e": {"Al": 2.97, "Hf": 4.81, "O": -2.2, "Si": 3.62, "Ti": 4.35}}, "run_times": ["r²SCAN+rVV10 relaxation, perturbation theory with a field and Allen–Feldman sums in our DFT code (100 atoms): 682 s on 16 vCPUs (AMD EPYC)."]}